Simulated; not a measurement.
{"subject": "Diffusion of one F adatom on bare NiSi(010), in the setting Pnma, whose b is the shortest axis", "series": ["Adatoms on bare NiSi(010), in the setting Pnma, whose b is the shortest axis, in which the adatom changes", "F adatoms on bare faces of compounds and semiconductors, in which the substrate changes"], "substrate": "The cell has Ni₄₀Si₄₀ and one adatom, in 10.18 × 11.09 Å at 90°, and is 22.1 Å high. The slab was cut from the bulk crystal, with 5 atomic layers. The lowest 2 are held at the bulk's places. Its lattice constants are r²SCAN+rVV10's. This five-layer slab takes a (1×2) distortion of up to 0.5 Å, which is calculated and not a measured one, and an adsorbate can change it. So a structure in which the slab's atoms have moved far can count some of that gain as binding. The clean slab was relaxed in each semilocal method, also from one random shake, which found nothing lower by over 0.02 eV.", "method": {"r²SCAN+rVV10": "Plane-wave PAW in the DFT code, with a cutoff of 570 eV (the middle of a smooth one), 3 × 3 k-points centred on Γ, Gaussian smearing of 0.15 eV extrapolated to zero, and a dipole correction. Sites and saddles were run without spin, unless a test of each found a lower magnetic state. Each site and saddle is converged to 0.03 eV/Å on DFT's own forces, and each saddle's DFT curvature along its path is negative or nearly zero, unless a doubt says otherwise. Forces had an SCF tolerance of 1e-6 eV an atom, which is looser than the default. Each energy had the default, and the program's search for lower electronic states.", "rev-vdW-DF2": "Converged in the same way in the same cell, with a cutoff of 510 eV. Its points began at r²SCAN+rVV10's, and it had no search of its own for other sites or paths.", "RPBE": "Converged in the same way in the same cell, with a cutoff of 510 eV. Its points began at r²SCAN+rVV10's, and it had no search of its own for other sites or paths.", "search": "The learned potential PET-MAD-S v1.6.0, corrected to this case's 92 r²SCAN+rVV10 points, proposed the structures. From 25 unlike places it found 5 sites and traced 13 paths between sites. Exchange with the surface's atoms isn't covered. Every energy here is DFT's, but which sites a saddle joins, and the stability of each point in other directions, rest on that corrected potential.", "left_out": "The energies have no zero-point or thermal part, and no spin–orbit coupling. The cell is neutral, and the surface has no defects but those named."}, "known_errors": ["Against 87 measured barriers on flat faces, mostly of metals, r²SCAN+rVV10's median error is 26% (0.08 eV), more often too high than too low, which misses our mark of 20%. Between cases that share an adatom or a substrate and differ by over 0.1 eV, it has the right order in 169 of 186 pairs, with a mean error of 47% of the mean difference. The measurements have errors too, and those of different laboratories sometimes differ severalfold. Only 9 of them aren't on metals (Ge(001), Si(001), TiO2(110), graphene), and there the median error is 31% (0.09 eV), or 26% in PBEsol.", "Against 26 measured adsorption energies of metal atoms, nearly all on metals, r²SCAN+rVV10's median error is 26% (0.53 eV; always guessing the measured median gives 15%), and it binds too strongly in 21. That misses our mark of 10%.", "A harder search from other starts, begun on another potential, was made for 19 random cases of this sort (4 slower ones, on the less symmetric faces above all, had not ended, and may do worse). It changed 1 of 18 barriers by over 0.03 eV (+0.12 eV), and 3 more had a value in only one of the searches. Rearranged structures are only met by chance, and it met one over 0.1 eV below the usual search's lowest in 4 of those cases. In one its lowest site was 0.1 eV (3%) lower.", "Thicker or wider slabs of this sort weren't tried with an adatom."], "meanings": "An adsorption energy is from the clean slab and the free atom, and is negative where the atom binds. A barrier for hopping is the highest saddle on the lowest route that was found from the adatom's lowest site to a copy of it, less that site's energy. A structure counts as rearranged, and not as a site, if an atom of the slab has left its place, or if the adatom lies over 2 Å below where it would touch the slab from above (by covalent radii).", "doubts": ["Some of these results are doubtful; see the notes after them."], "energies_eV": {"barrier for hopping, in the easiest direction": {"r²SCAN+rVV10": 1.034, "rev-vdW-DF2": 0.87, "RPBE": 1.03}, "barrier for hopping, in any other direction": {"r²SCAN+rVV10": 2.167, "rev-vdW-DF2": 1.99, "RPBE": 2.016}, "adsorption energy": {"r²SCAN+rVV10": -5.542, "rev-vdW-DF2": -5.548, "RPBE": -5.132}}, "agreement_between_methods": ["The barrier for hopping spans 0.164 eV among these 3 methods, or 17% of their mean size.", "The adsorption energy spans 0.416 eV among these 3 methods, or 8% of their mean size.", "They agree on the sign of each energy that more than one of them gives."], "rates_per_second": {"about": "At 25, 100, 250 and 400 °C, for crossing one copy of that saddle from the site that its barrier counts from, by transition-state theory with no tunnelling or recrossing. Every method takes r²SCAN+rVV10's prefactors, which treat the adatom alone, on a held slab, as a quantum harmonic oscillator. The prefactors haven't been checked against measurements, and an error of 0.1 eV in a barrier changes a rate 49-fold at 25 °C and 5.6-fold at 400 °C.", "hopping, in the easiest direction": {"prefactor": "8.3e12, 7.6e12, 6.9e12, 6.7e12 (from vibrations of 4.0, 4.4 and 19.3 THz at the site, and 5.1 and 10.5 THz across the saddle)", "r²SCAN+rVV10": "2.8e-5, 8.2e-2, 7.6e2, 1.2e5", "rev-vdW-DF2": "1.6e-2, 1.3e1, 2.9e4, 2.1e6", "RPBE": "3.2e-5, 9.3e-2, 8.3e2, 1.3e5", "fastest_over_slowest": "5.9e2, 1.6e2, 38, 17"}, "hopping, in any other direction": {"prefactor": "1.1e13, 9.8e12, 9.0e12, 8.7e12 (from vibrations of 4.0, 4.4 and 19.3 THz at the site, and 4.1 and 10.3 THz across the saddle)", "r²SCAN+rVV10": "2.5e-24, 5.3e-17, 1.2e-8, 5.2e-4", "rev-vdW-DF2": "2.5e-21, 1.3e-14, 6.1e-7, 1.1e-2", "RPBE": "9.1e-22, 5.8e-15, 3.4e-7, 7.0e-3", "fastest_over_slowest": "9.8e2, 2.5e2, 51, 21"}}, "routes_in_r²SCAN+rVV10": {"barrier for hopping, in the easiest direction": "On the corrected potential the route has 2 moves, of 2.9 and 2.9 Å, and advances by (5.1, 0.0) Å.", "barrier for hopping, in any other direction": "On the corrected potential the route has 6 moves, of 2.6, 2.6, 3.6, 2.5, 2.6 and 3.5 Å, and advances by (5.1, -11.1) Å."}, "sites_and_saddles_in_r²SCAN+rVV10": {"lowest site": {"nearest_neighbours_A": "1 Si at 1.61", "height_over_the_clean_slab's_outermost_atom_A": 1.57, "most_displaced_atom_of_the_slab": "Si, by 0.87 Å", "adatom's_Bader_charge_e": -0.89, "adatom's_Hirshfeld_moment_muB": 0.0, "change_in_the_work_function_eV": 0.14, "atoms_around_the_adatom_A": "F 0.00 0.00 0.00; Si -0.34 0.58 -1.46; Ni 0.62 -1.03 -3.01; Ni -2.03 2.07 -1.62; Ni 0.52 2.83 -1.72; Si 2.20 -2.13 -1.61; Ni -1.91 -0.45 -2.91; Si 1.52 1.17 -3.00; Si -2.87 -2.10 -1.56; Ni 0.50 -3.56 -1.59; Ni 3.04 2.06 -1.61; Si -0.98 -2.67 -3.03"}, "saddle of the hop in the easiest direction": {"energy_over_the_lowest_site_eV": 1.034, "nearest_neighbours_A": "1 Si at 1.86, 1 Si at 2.01", "height_over_the_clean_slab's_outermost_atom_A": 1.19, "most_displaced_atom_of_the_slab": "Ni, by 0.61 Å", "adatom's_Bader_charge_e": -0.91, "adatom's_Hirshfeld_moment_muB": 0.0, "change_in_the_work_function_eV": 0.11, "adatom's_rough_share_of_the_motion_along_the_path": 0.79, "atoms_around_the_adatom_A": "F 0.00 0.00 0.00; Si 0.96 1.08 -1.17; Si -1.25 -1.01 -1.20; Ni -0.46 0.41 -2.86; Ni -0.61 2.70 -1.28; Si 0.47 -1.78 -2.79; Ni 2.01 -2.44 -1.28; Ni 2.10 -0.22 -2.70; Ni -0.53 -3.16 -1.33; Ni 1.93 3.20 -1.28; Ni -2.96 -0.21 -2.68; Si -2.10 1.97 -2.78; Si 3.73 -1.03 -1.19; Ni -3.03 -2.42 -1.26"}, "saddle of the hop in another direction": {"energy_over_the_lowest_site_eV": 2.167, "nearest_neighbours_A": "1 Ni at 2.01, 1 Ni at 2.23", "height_over_the_clean_slab's_outermost_atom_A": 1.62, "most_displaced_atom_of_the_slab": "Si, by 0.97 Å, with its neighbours 1 F at 2.26, 1 Ni at 2.31, 1 Ni at 2.37, 1 Ni at 2.38, 1 Ni at 2.48, 1 Ni at 2.52 Å", "adatom's_Bader_charge_e": -0.73, "adatom's_Hirshfeld_moment_muB": 0.0, "change_in_the_work_function_eV": 0.24, "adatom's_rough_share_of_the_motion_along_the_path": 0.8, "atoms_around_the_adatom_A": "F 0.00 0.00 0.00; Ni 1.10 0.77 -1.50; Ni -1.45 0.10 -1.69; Si 0.34 -1.47 -1.68; Si -0.32 1.70 -3.05; Si -2.17 -2.40 -1.65; Si -2.30 2.31 -1.70; Si 2.05 -0.08 -3.30; Si 2.74 2.25 -1.65; Ni 3.70 0.10 -1.74; Ni -1.29 -1.54 -3.60; Si 2.95 -2.36 -1.65"}, "other site 1": {"energy_over_the_lowest_site_eV": 0.053, "nearest_neighbours_A": "1 Si at 1.61", "height_over_the_clean_slab's_outermost_atom_A": 1.51, "most_displaced_atom_of_the_slab": "Ni, by 0.83 Å", "adatom's_Bader_charge_e": -0.89, "adatom's_Hirshfeld_moment_muB": 0.0, "change_in_the_work_function_eV": 0.06, "atoms_around_the_adatom_A": "F 0.00 0.00 0.00; Si -0.09 0.60 -1.49; Ni 0.99 2.64 -1.73; Ni 1.13 -1.02 -2.95; Ni -1.39 -0.74 -2.94; Ni -1.51 2.68 -1.30; Si 2.29 1.10 -2.71; Si -2.66 1.12 -2.64; Si 2.42 -2.51 -1.81; Si -0.18 -2.87 -2.68; Si -2.64 -2.49 -1.81"}}, "clean_surface": {"work_function_eV": {"r²SCAN+rVV10": 4.83, "rev-vdW-DF2": 4.97, "RPBE": 4.65}, "top_layer's_d_band_centre_from_the_Fermi_level_eV": {"r²SCAN+rVV10": {"Ni": -1.93}}}, "free_atom": {"moment_muB": {"r²SCAN+rVV10": 1.0, "rev-vdW-DF2": 1.0, "RPBE": 1.0}}, "notes_on_the_results": {"doubts": ["The search in r²SCAN+rVV10 ended with a site or path that DFT hadn't converged and that might change a barrier.", "At the lowest site an atom far from the adatom has moved by 0.9 Å, so its energy probably depends on the cell's size.", "At the saddle of the hop in the easiest direction an atom far from the adatom has moved by 0.5 Å, so its energy probably depends on the cell's size.", "At the saddle of the hop in another direction an atom far from the adatom has moved by 0.8 Å, so its energy probably depends on the cell's size.", "At the other site 1 an atom far from the adatom has moved by 0.8 Å, so its energy probably depends on the cell's size."]}, "run_times": ["r²SCAN+rVV10 relaxation of a clean slab (80 atoms): 416 s on 16 vCPUs (AMD EPYC).", "search for sites and paths on the learned potential PET-MAD-S v1.6.0 (81 atoms): 795 s on 8 vCPUs (AMD EPYC).", "r²SCAN+rVV10 single points that steer the search in the DFT code, 12 runs (81 atoms): 49 to 385 s each on 16 vCPUs (AMD EPYC, AMD EPYC 9755, Intel Xeon, Intel Xeon 6975P-C, Intel Xeon Platinum 8488C).", "search for sites and paths on the learned potential PET-MAD-S v1.6.0, corrected to the DFT points so far, 8 runs (81 atoms): 454 to 1,571 s each on 8 vCPUs (AMD EPYC).", "r²SCAN+rVV10 points that settle a minimum, and its search for lower states, in the DFT code, 3 runs (81 atoms): 564 to 1,426 s each on 16 vCPUs (AMD EPYC, Intel Xeon, Intel Xeon 6975P-C).", "r²SCAN+rVV10 points that settle a saddle, and its search for lower states, in the DFT code, 8 runs (81 atoms): 327 to 2,250 s each on 16 vCPUs (AMD EPYC, AMD EPYC 9755, Intel Xeon, Intel Xeon 6975P-C).", "r²SCAN+rVV10 single point of a clean slab, with the search for lower states, in the DFT code (80 atoms): 942 s on 16 vCPUs (Intel Xeon).", "r²SCAN+rVV10 states of a free atom in the DFT code (1 atoms): 36 s on 8 vCPUs (AMD EPYC).", "r²SCAN+rVV10 single points for the adatom's vibrations in the DFT code, 3 runs (81 atoms): 268 to 413 s each on 16 vCPUs (AMD EPYC, Intel Xeon).", "rev-vdW-DF2 relaxation of a clean slab, 2 runs (80 atoms): 69 to 359 s each on 16 vCPUs (AMD EPYC).", "rev-vdW-DF2 single point of a clean slab, with the search for lower states, in the DFT code (80 atoms): 456 s on 16 vCPUs (Intel Xeon).", "rev-vdW-DF2 states of a free atom in the DFT code (1 atoms): 24 s on 8 vCPUs (AMD EPYC).", "rev-vdW-DF2 points that settle a minimum, and its search for lower states, in the DFT code, 3 runs (81 atoms): 294 to 545 s each on 16 vCPUs (AMD EPYC).", "rev-vdW-DF2 points that settle a saddle, and its search for lower states, in the DFT code, 2 runs (81 atoms): 601 to 1,090 s each on 16 vCPUs (Intel Xeon).", "RPBE relaxation of a clean slab, 2 runs (80 atoms): 72 to 284 s each on 16 vCPUs (AMD EPYC).", "RPBE single point of a clean slab, with the search for lower states, in the DFT code (80 atoms): 777 s on 16 vCPUs (Intel Xeon).", "RPBE states of a free atom in the DFT code (1 atoms): 22 s on 8 vCPUs (AMD EPYC 9755).", "RPBE points that settle a minimum, and its search for lower states, in the DFT code, 3 runs (81 atoms): 305 to 1,697 s each on 16 vCPUs (AMD EPYC, Intel Xeon).", "RPBE points that settle a saddle, and its search for lower states, in the DFT code, 2 runs (81 atoms): 390 to 396 s each on 16 vCPUs (AMD EPYC, Intel Xeon)."]}